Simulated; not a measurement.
{"formula": "CoRhTe4", "space_group": "P2_1/c", "property": "band gap", "method": {"name": "HSE06, without phonons or spin–orbit coupling", "program": "dft", "known_error": "In our tests HSE06 left no gap in two magnets that are measured to have one of about 1 eV or more."}, "notes": ["The calculation keeps the crystal's symmetry, so it could miss a gap that needs orbitals or charges to order, or atoms to pair.", "Spin–orbit coupling, which is left out, can open a gap in a partly filled 4d or 5d shell.", "The remaining notes are on the crystal's structure and ground state.", "r²SCAN can give a metal moments that are too large, or that the real one lacks, and can choose the wrong order."], "structure": {"cell": {"a": 6.487, "b": 6.464, "c": 6.459, "beta": 90.29}, "sites": [["Co", "2a", 0, 0, 0], ["Rh", "2d", 0.5, 0, 0.5], ["Te", "4e", 0.125, 0.1271, 0.3716], ["Te", "4e", 0.3704, 0.628, 0.3721]], "relaxed_in": "r²SCAN", "starting_structure": "a guess, made by putting other elements into another crystal's structure, and relaxing or resizing it with learned potentials"}, "values": {"band_gap_eV": 0.0}, "ground_state": {"method": "r²SCAN", "program": "dft", "energy_above_hull_meV_per_atom": 13, "band_gap_eV": 0.0, "band_gap_with_spin_orbit_eV": 0.0, "magnetic_order": "ferromagnetic"}, "notes_on_the_results": {"notes": ["Neither spin has a gap at the Fermi level in HSE06."]}, "run_times": {"this_property": ["HSE06 single point with band energies, 2 runs (12 atoms, 54 k-points, bands at 10 k-points, spin-polarised): 95 s to 2.8 min each on 16 vCPUs.", "PBEsol+U single point, 6 runs (12 atoms, 12 k-points, spin-polarised): 9 to 12 s each on 4 vCPUs (Intel Xeon), summing to 68 s.", "PBEsol+U search for the lowest filling of the orbitals (12 atoms, 12 k-points, spin-polarised, light settings): 30 s on 4 vCPUs (Intel Xeon).", "Together these used 76 vCPU-minutes."]}}